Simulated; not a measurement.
{"material": "amorphous La₄₁Si₄₀Zr₁₉ oxide", "family": "optical oxide films and glasses", "design": {"base": "La", "second": "Zr", "second_percent": 19, "third": "Si", "third_percent": 40, "fourth": null, "fourth_percent": 0}, "nominal_atomic_percent": {"La": 14.67, "O": 64.22, "Si": 14.31, "Zr": 6.8}, "method": "One cell of this glass, which learned potentials quenched from the melt and DFT then relaxed. One cell's values scatter about the glass's. Springs kept the hot anions from pairing. So fast a quench leaves more disorder than a real glass has, and the composition may really crystallise or unmix. VASP then calculated the cells in r²SCAN+rVV10 at one k-point, without spin. A cell counts as relaxed if no force is over 0.15 eV/Å. A learned potential proposes how the ions follow a strain or a field, and directions in which it slides are pinned. That can leave one cell's modulus a fifth too high. The moduli are Voigt's averages, an upper bound. Neighbours are counted within 1.32 times the cation's usual distance to its three nearest anions, and their means are over the cations. The mean bond length averages each kind of bond's median. The formation energy is from the elements' crystals and molecules, whose runs had their own cutoff and k-meshes, with no correction. The electrons' responses are plain r²SCAN's. The spectrum is of independent electrons on a finer mesh, with the empty bands raised by HSE06's shift. Tauc's line is fitted where α is 30,000 to 200,000 per cm, and no gap is given where it ends well below the cells' lowest transitions. The index is at 633 nm, from ε∞ in a finite field, with that spectrum's dispersion.", "check_against_measurements": {"summary": "Against measurements on dense films and bulk glasses of oxides and oxynitrides, this method's mean error, and its root-mean-square error in a change, were: density 1% low and 5% (45 cases); Young's modulus 18% low and 21% (29 cases); index 1% high and 3% (34 cases); dielectric constant κ 3% low and 37% (76 cases); Tauc gap 13% low and 23% (31 cases, and 1 with no value). Over amorphous materials of all sorts, they were 1% high and 2% for 50 bond lengths, and 1% high and 13% for 53 coordination numbers. No formation energy or thermal conductivity was compared.", "properties": {"density": {"bar": "met", "least_change_taken_as_resolved": "12%"}, "Young's modulus": {"bar": "missed, with an error in a change of 21% (23% among films), against a bar of 11% and 64% for predicting no change", "least_change_taken_as_resolved": "26%"}, "refractive index": {"bar": "missed, with an error in a change of 4.1% among films, against a bar of 3.5% and 19% for predicting no change", "least_change_taken_as_resolved": "7%"}, "dielectric constant κ": {"bar": "missed, with an error in a change of 37% (45% among films), against a bar of 15% and 90% for predicting no change", "least_change_taken_as_resolved": "57%"}, "Tauc gap": {"bar": "missed, with an error in a change of 23%, against a bar of 9% and 39% for predicting no change", "least_change_taken_as_resolved": "26%"}, "mean bond length": {"bar": "missed, with an error in a change of 2.7% among films, against a bar of 2% and 22% for predicting no change", "least_change_taken_as_resolved": "4%"}, "mean coordination number": {"bar": "missed, with an error in a change of 13% (15% among films), against a bar of 10% and 69% for predicting no change", "least_change_taken_as_resolved": "17%"}}}, "known_limit": "In the comparison with measurements, five of nine films with much La or Zr had a calculated κ of 1.6 to 1.8 times the measured one, though two of LaLuO₃ had a third too little. So a rise in κ that comes from adding either may not be real.", "atoms_in_the_cell": {"La": 14, "O": 63, "Si": 14, "Zr": 7}, "density_g_per_cm3": 4.752, "youngs_modulus_gpa": 90.013, "mean_coordination": 5.657, "mean_bond_length_angstrom": 2.176, "formation_energy_ev_per_atom": -3.476, "bulk_modulus_gpa": 73.126, "shear_modulus_gpa": 34.758, "failures": [], "structure_from_the_learned_potential": {"cubic_cell_side_angstrom": 11.191, "positions_angstrom": {"La": [[0.562, 5.311, 3.909], [1.784, 1.345, 3.354], [2.546, 1.013, 10.615], [9.041, 0.305, 1.315], [6.422, 10.311, 3.984], [2.104, 2.6, 7.129], [7.391, 2.523, 9.8], [1.071, 6.522, 8.777], [2.707, 9.556, 5.935], [10.186, 0.071, 8.855], [4.633, 3.532, 4.758], [8.71, 7.874, 6.815], [5.633, 6.218, 7.437], [0.704, 8.703, 0.969]], "O": [[1.024, 10.253, 10.159], [7.47, 5.665, 1.137], [9.581, 3.997, 3.447], [4.78, 10.373, 6.854], [4.388, 1.842, 6.573], [1.664, 8.704, 7.987], [3.781, 7.423, 6.237], [5.299, 3.464, 10.944], [8.576, 0.662, 10.186], [2.745, 2.888, 0.907], [3.047, 5.808, 4.243], [2.027, 5.546, 1.631], [3.518, 4.863, 6.681], [10.527, 3.818, 5.798], [0.783, 3.454, 2.425], [3.675, 5.38, 9.814], [5.672, 4.117, 8.548], [4.401, 4.454, 2.409], [2.259, 2.993, 4.937], [7.902, 5.542, 7.152], [10.289, 6.313, 7.654], [6.716, 8.192, 5.125], [1.058, 10.808, 4.993], [1.782, 0.154, 7.945], [3.797, 10.21, 3.94], [6.201, 9.748, 10.788], [0.665, 4.288, 11.02], [4.884, 9.608, 1.721], [6.75, 8.468, 7.877], [9.539, 3.866, 9.564], [10.897, 10.499, 2.507], [9.613, 8.648, 4.584], [4.129, 1.748, 3.211], [2.43, 10.665, 1.607], [9.319, 0.08, 6.384], [10.661, 1.635, 4.192], [2.761, 8.206, 2.499], [10.784, 7.381, 10.411], [8.444, 11.137, 3.703], [8.206, 6.466, 3.913], [9.53, 8.99, 8.698], [3.524, 10.153, 9.433], [8.422, 2.703, 0.836], [3.335, 2.835, 9.206], [8.546, 2.219, 7.671], [8.128, 8.46, 2.271], [5.93, 0.593, 8.599], [6.729, 0.738, 6.092], [4.696, 7.686, 9.23], [5.944, 5.579, 5.055], [8.364, 2.419, 5.15], [4.804, 6.888, 0.529], [10.528, 7.079, 2.686], [4.734, 0.811, 0.342], [0.256, 1.898, 9.993], [9.797, 9.59, 0.049], [2.403, 7.513, 10.644], [1.32, 6.326, 6.044], [8.076, 7.661, 10.54], [5.749, 7.119, 2.913], [6.734, 0.132, 1.742], [0.527, 4.042, 8.401], [6.491, 3.111, 2.857]], "Si": [[4.469, 3.922, 9.61], [1.597, 4.037, 1.166], [9.811, 2.914, 4.63], [9.5, 8.361, 10.208], [1.996, 9.991, 8.881], [11.11, 3.463, 9.822], [3.41, 9.699, 2.46], [2.906, 6.13, 5.854], [5.627, 10.722, 0.754], [8.257, 1.321, 6.349], [5.373, 0.693, 7.077], [9.17, 7.698, 3.304], [6.607, 6.817, 4.28], [3.863, 6.932, 10.384]], "Zr": [[9.528, 4.521, 7.53], [8.035, 4.047, 2.136], [5.505, 9.617, 8.844], [4.899, 2.634, 1.636], [10.29, 10.672, 4.401], [3.816, 6.305, 2.387], [6.874, 7.471, 0.911]]}}, "structure_relaxed_by_dft": {"cubic_cell_side_angstrom": 11.166, "positions_angstrom": {"La": [[0.602, 5.27, 3.89], [1.782, 1.348, 3.313], [2.538, 1.009, 10.576], [9.002, 0.303, 1.312], [6.386, 10.307, 4.001], [2.069, 2.598, 7.082], [7.36, 2.527, 9.795], [1.074, 6.497, 8.757], [2.717, 9.537, 5.922], [10.151, 0.071, 8.856], [4.62, 3.54, 4.739], [8.71, 7.868, 6.789], [5.625, 6.185, 7.446], [0.703, 8.674, 0.974]], "O": [[1.009, 10.221, 10.139], [7.427, 5.671, 1.129], [9.579, 4.017, 3.455], [4.793, 10.35, 6.826], [4.346, 1.832, 6.534], [1.629, 8.688, 7.951], [3.771, 7.408, 6.271], [5.254, 3.45, 10.928], [8.516, 0.656, 10.173], [2.738, 2.851, 0.929], [3.091, 5.799, 4.249], [2.026, 5.508, 1.656], [3.503, 4.838, 6.695], [10.526, 3.801, 5.805], [0.732, 3.405, 2.379], [3.661, 5.372, 9.766], [5.656, 4.071, 8.525], [4.404, 4.414, 2.395], [2.227, 3.036, 4.882], [7.885, 5.543, 7.129], [10.272, 6.302, 7.63], [6.73, 8.191, 5.104], [1.077, 10.797, 4.978], [1.754, 0.181, 7.945], [3.809, 10.162, 3.93], [6.222, 9.727, 10.768], [0.689, 4.3, 10.976], [4.889, 9.57, 1.705], [6.742, 8.448, 7.847], [9.503, 3.887, 9.566], [10.884, 10.516, 2.487], [9.61, 8.626, 4.567], [4.142, 1.711, 3.212], [2.438, 10.637, 1.596], [9.307, 0.075, 6.38], [10.643, 1.633, 4.19], [2.751, 8.168, 2.492], [10.759, 7.352, 10.39], [8.426, 11.109, 3.7], [8.197, 6.446, 3.887], [9.518, 8.972, 8.673], [3.514, 10.11, 9.393], [8.371, 2.711, 0.858], [3.289, 2.828, 9.175], [8.548, 2.221, 7.673], [8.116, 8.452, 2.254], [5.896, 0.626, 8.591], [6.716, 0.762, 6.088], [4.711, 7.67, 9.219], [5.934, 5.58, 5.057], [8.351, 2.424, 5.146], [4.787, 6.86, 0.53], [10.528, 7.072, 2.665], [4.721, 0.8, 0.299], [0.213, 1.886, 10.03], [9.763, 9.564, 0.051], [2.394, 7.506, 10.615], [1.317, 6.295, 6.019], [8.046, 7.628, 10.49], [5.737, 7.115, 2.906], [6.678, 0.202, 1.752], [0.508, 3.999, 8.377], [6.492, 3.124, 2.896]], "Si": [[4.438, 3.899, 9.582], [1.592, 4.008, 1.157], [9.8, 2.92, 4.626], [9.474, 8.334, 10.183], [1.978, 9.968, 8.856], [11.07, 3.456, 9.817], [3.412, 9.658, 2.446], [2.909, 6.11, 5.856], [5.617, 10.701, 0.745], [8.249, 1.324, 6.347], [5.353, 0.707, 7.064], [9.161, 7.683, 3.279], [6.599, 6.81, 4.268], [3.855, 6.918, 10.358]], "Zr": [[9.504, 4.509, 7.52], [8.02, 4.084, 2.153], [5.507, 9.59, 8.821], [4.946, 2.581, 1.647], [10.281, 10.65, 4.386], [3.83, 6.271, 2.382], [6.844, 7.486, 0.892]]}}, "run_times": ["melt and quench on the learned potential PET-MAD-S 1.6 (with VASP's single points, to correct its pressure), 6 runs (98 to 103 atoms): 3,377 to 4,808 s each on 4 vCPUs (Intel Xeon).", "r²SCAN+rVV10 relaxation in VASP, 6 runs (98 to 103 atoms): 415 to 1,417 s each on 16 vCPUs (AMD EPYC, Intel Xeon).", "r²SCAN response to a field in VASP, 4 runs (98 to 103 atoms): 1,550 to 2,988 s each on 16 vCPUs (AMD EPYC, Intel Xeon).", "r²SCAN+rVV10 force constants in VASP, 4 runs (98 to 103 atoms): 633 to 1,031 s each on 16 vCPUs (AMD EPYC, Intel Xeon).", "r²SCAN+rVV10 elastic constants in VASP, 6 runs (98 to 103 atoms): 1,494 to 2,608 s each on 16 vCPUs (AMD EPYC).", "HSE06 levels in VASP, 4 runs (98 to 103 atoms): 224 to 365 s each on 16 vCPUs (AMD EPYC, Intel Xeon).", "r²SCAN optical spectrum in VASP, 4 runs (98 to 103 atoms): 740 to 1,190 s each on 16 vCPUs (AMD EPYC, Intel Xeon)."]}